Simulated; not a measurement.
{"formula": "ScHfAg6", "space_group": "Pmm2", "property": "optical response and colour of a metal", "method": {"name": "r²SCAN", "program": "dft", "known_error": "In our tests on 21 metals, its reflectance near 633 nm missed the measured one by 4 percentage points in the median, but by 19 to 28 in copper, TiN and AuAl₂, and in an earlier test by 38 in VN."}, "notes": ["The spectrum is that of independent particles, without local fields or spin–orbit coupling. The free electrons' damping isn't calculated, but taken as 0.1 eV. The transitions between bands are smeared by 0.1 eV, and their lifetimes, which would smooth peaks and dips, are left out.", "A reflectance is a flat surface's at normal incidence, and the colour is that of its mirror reflection in daylight. They and ε are means over polarisations. The film is free-standing and has that mean ε, and the sunlight is AM1.5G. The sphere is far smaller than the wavelength, and a value for a range is a mean over photon energy.", "r²SCAN puts the filled d bands of Ag too high, so any transitions from them begin too low, in a true metal by some tenths of an eV.", "The lowest plasmon is taken as the first energy at which ε₁ rises through zero with an ε₂ under 2, or under 5 if that zero is sharp. The strongest peak of energy loss can lie far higher. Over 8 eV ε₁ often grazes zero, so the plasmon can be many eV wide, and another zero could have counted. Its energy hasn't been tested against measurement."], "values": {"unscreened_plasma_energy_of_free_electrons_eV": 3.98, "least_unscreened_plasma_energy_over_polarisations_eV": 3.57, "polarisation_of_plasmon_and_onset": "along b", "lowest_plasmon_eV": 10.13, "interband_onset_eV": null, "reflectance_percent": {"450 nm": 44, "550 nm": 53, "633 nm": 56, "650 nm": 56}, "permittivity_at_633_nm": {"ε1": -1.2, "ε2": 17}, "interband_ε2": {"0.5 eV": 70, "0.75 eV": 38, "1 eV": 27, "1.25 eV": 20, "1.5 eV": 16, "2 eV": 17, "3 eV": 8.6, "5 eV": 7.1}, "plasmonic_quality_−ε1/ε2_at_633_nm": 0.07, "colour_CIELAB": {"L*": 78, "a*": 0, "b*": 10, "C*": 10}, "sunlight_absorbed_by_an_opaque_piece_percent": 41, "daylight_through_a_10_nm_film_percent": 31, "width_of_hyperbolic_range_eV": 0.0, "absorption_of_a_small_sphere_in_water_um2_per_um3": {"400 to 700 nm": 23, "700 to 1350 nm": 6.0}, "mean_interband_ε2_from_800_to_2500_nm": 30}, "structure": {"cell": {"a": 4.844, "b": 5.94, "c": 5.006}, "sites": [["Sc", "1a", 0, 0, 0], ["Hf", "1d", 0.5, 0.5, 0.3063], ["Ag", "1b", 0, 0.5, 0.9871], ["Ag", "1c", 0.5, 0, 0.3212], ["Ag", "2g", 0, 0.2547, 0.4908], ["Ag", "2h", 0.5, 0.2486, 0.8132]], "relaxed_in": "r²SCAN", "starting_structure": "a calculated one from the Open Quantum Materials Database"}, "ground_state": {"method": "r²SCAN", "program": "dft", "energy_above_hull_meV_per_atom": 49, "magnetic_order": "none"}, "notes_on_the_results": {"notes": ["The free electrons' plasma energy is 3.98 eV (3.6 along a, 4.7 along b and 3.6 along c). The plasmon is given for light polarised along b, where the crystal conducts best. That polarisation's ε₁ first rises through zero at 3.20 eV, but with an ε₂ of 6.0 that is too damped to count as a plasmon. The lowest zero that is sharp, or has little loss, is the plasmon at 10.13 eV.", "Up to 8 eV, the mean ε₂ of the transitions between bands has a local peak of 14 at 4.3 eV. For light polarised along b, the ε₂ of the transitions between bands is already over 1 at 0.3 eV, the lowest energy that is looked at, so no onset is given. A clear window, in which it stays under 1 just above the plasmon, is looked for only where the plasmon lies under 5 eV.", "At 633 nm, by axis, ε is 2.7 + 18i along a, −7.7 + 9.1i along b and 1.3 + 24i along c. Depending on the polarisation, it reflects 50% along a, 63% along b and 56% along c, a contrast of 13 points.", "Between 0.5 and 5 eV, a small sphere of it in water absorbs with its most prominent peak at 3.12 eV, where its cross-section for each volume is 35 μm² per μm³ and ε is −0.69 + 6.1i for the polarisation that absorbs most. By 5 eV that cross-section has risen further, to 78. The sphere's plasmon needs ε₁ near −3.5 and a small ε₂.", "From 1.10 eV to 2.03 eV, ε₁ is negative for one polarisation and positive for another, and that is the widest of several such stretches. But to count as hyperbolic it has to be larger in size than ε₂ in both, and no such range is 0.05 eV wide. Within that stretch it comes nearest at 1.56 eV, where ε is −0.99 + 15i along a, −18 + 11i along b and 5.4 + 22i along c."]}, "run_times": {"this_property": ["r²SCAN single point with independent-particle optics (8 atoms, 420 k-points, 210-point k-mesh for the optics, 130 bands, k·p interpolation between the k-points): 99 s on 4 vCPUs (AMD EPYC)."]}}